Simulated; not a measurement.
{"formula": "MgPdIr2O6", "space_group": "Cmmm", "property": "band gap", "method": {"name": "HSE06, without phonons or spin–orbit coupling", "program": "dft", "known_error": "In our tests HSE06 left no gap in two magnets that are measured to have one of about 1 eV or more."}, "notes": ["The calculation keeps the crystal's symmetry, so it could miss a gap that needs orbitals or charges to order, or atoms to pair.", "Spin–orbit coupling, which is left out, can open a gap in a partly filled 4d or 5d shell.", "An atomic sphere holds only a third to three quarters of a 4d or 5d ion's spin.", "The remaining notes are on the crystal's structure and ground state.", "Without a U, r²SCAN can turn an insulating oxide or halide with moments into a metal.", "The magnetic orders were compared without spin–orbit coupling, which is strong on Ir, and can change which is lowest.", "r²SCAN can give a metal moments that are too large, or that the real one lacks, and can choose the wrong order."], "caution": "The crystal's structure or ground state is in some doubt; see the notes after the results.", "structure": {"cell": {"a": 7.082, "b": 9.921, "c": 3.177}, "sites": [["Mg", "2a", 0, 0, 0], ["Pd", "2b", 0.5, 0, 0], ["Ir", "4f", 0.25, 0.25, 0.5], ["O", "4j", 0, 0.1515, 0.5], ["O", "8p", 0.2057, 0.3674, 0]], "relaxed_in": "r²SCAN", "starting_structure": "a calculated one from the Open Quantum Materials Database"}, "values": {"band_gap_eV": 0.0, "sizes_of_the_largest_moments_within_atomic_spheres_μB": {"Ir": 0.49}}, "ground_state": {"method": "r²SCAN", "program": "dft", "energy_above_hull_meV_per_atom": 91, "band_gap_eV": 0.0, "band_gap_with_spin_orbit_eV": 0.0, "magnetic_order": "ferromagnetic"}, "notes_on_the_results": {"notes": ["It isn't counted as a half-metal in HSE06: the majority spin has a gap of 2.55 eV, but the Fermi level lies at or beyond its lower edge.", "The remaining notes are on the crystal's structure and ground state.", "Spin–orbit coupling takes the ground state's density of states at the Fermi level from 0.41 to 0.57 per eV per atom. So large a change may come from a sharp peak, and is then unreliable.", "Spin–orbit coupling takes the ground state's largest spin moment from 0.42 to 0.29 μB."]}, "run_times": {"this_property": ["HSE06 single point with band energies, 2 runs (10 atoms, 150 k-points, bands at 12 k-points, spin-polarised): 44 s each on 16 vCPUs (AMD EPYC).", "PBEsol+U single point, 4 runs (10 atoms, 45 k-points, spin-polarised): 4 to 9 s each on 4 vCPUs (AMD EPYC), summing to 23 s.", "PBEsol+U search for the lowest filling of the orbitals (10 atoms, 45 k-points, spin-polarised, light settings): 60 s on 4 vCPUs (AMD EPYC).", "Together these used 29 vCPU-minutes."]}}